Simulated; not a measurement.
{"formula": "ZnBe3Se4", "space_group": "P-43m", "property": "point defect", "of": {"defect": "Al on Be's site"}, "method": {"name": "r²SCAN supercell at one k-point, searched from several starting structures in PBEsol, corrected for its size, and set against HSE06's band edges", "program": "VASP 6.6.1, with our DFT code for the band edges and the permittivity, and pydefect 0.10.1 for the correction", "known_error": "Twenty donors' levels were 0.15 eV from measured ones on average, but the seven deeper than 0.1 eV were 0.4 off and the worst 1.4; formation energies were 0.5 eV off for Schottky and Frenkel pairs, nearly all in halides, and a like calculation of neutral oxygen vacancies was 0.8 eV off."}, "notes": ["Charges from +1 to −1 were calculated, in a supercell of 64 atoms whose images lie 10.6 Å apart. There, at one mean-value k-point, away from Γ, VASP relaxed eleven defect structures with PBEsol, and then, with r²SCAN, the best at each charge that the defect held. A relaxation stops, often at its first step in the second functional, once it is predicted to gain under 4 meV more in the first or 8 meV in the second, and that gain is counted. One that runs out of steps may have up to 50 meV left. The size correction (after Kumagai and Oba) uses a static permittivity of 8.1.", "The remaining notes are on the crystal's structure and ground state.", "The gap in r²SCAN is typically 20 to 30% too narrow, by our tests."], "caution": "Some of these results are doubtful; see the notes after them.", "values": {"host_band_gap_eV": 3.56, "stable_charges": null, "transition_levels": [{"charges": "+1/0", "above_valence_band_eV": null, "below_conduction_band_eV": null}, {"charges": "0/-1", "above_valence_band_eV": null, "below_conduction_band_eV": null}], "formation_energy_with_fermi_level_at_valence_band_top_eV": {"+1": -1.47, "0": null, "-1": 5.18}, "formation_energy_with_fermi_level_in_mid_gap_eV": 0.31, "growth_for_these_energies": {"favours_the_defect": "most", "chemical_potentials_from_elements_at_0_K_eV": {"Al": -0.07, "Be": -0.18}, "in_equilibrium_with": ["the phases into which the crystal would decompose, in its place", "elemental Zn", "solid BeSe from the Materials Project", "solid ZnSe from the Materials Project", "solid ZnAl₂Se₄ from the Materials Project"]}, "unpaired_electrons": {"+1": 0, "0": 1, "-1": 0}}, "structure": {"cell": {"a": 5.293}, "sites": [["Zn", "1a", 0, 0, 0], ["Be", "3c", 0, 0.5, 0.5], ["Se", "4e", 0.2618, 0.2618, 0.2618]], "relaxed_in": "r²SCAN", "starting_structure": "a calculated one, made by putting other elements into a structure from the Materials Project or the Crystallography Open Database and relaxing it with the learned potential PET-OMat"}, "ground_state": {"method": "r²SCAN", "program": "our DFT code", "energy_above_hull_meV_per_atom": 25, "magnetic_order": "none"}, "notes_on_the_results": {"notes": ["Aligned by the mean electrostatic potential, HSE06's valence-band top lies 0.34 eV below r²SCAN's, and its conduction-band bottom 0.06 eV above r²SCAN's, whose gap is 3.17 eV with the supercell's settings. Unless it is said below, a deep level stays put while those edges move, so its depth changes by that edge's shift.", "The charges' crossing (+1/−1) lies 3.33 eV above the valence-band top.", "At a charge of +1, it has 4 Se at 2.36 Å, where Be had 4 Se at 2.26 Å. At a charge of −1, it has 3 Se at 2.42 to 2.52 Å, 1 Zn at 2.62 Å and 2 Be at 2.87 Å, where Be had 4 Se at 2.26 Å (of which 1 Se is now 3.38 Å away), and lies 1.2 Å off the site. At a charge of 0 the defect has the localised electron. 26% of its orbital is on one Al, with 39% in all on three Se nearby. The Al's 4 bonds to Se, of 2.36 Å, lengthen by between 0.07 and 0.19 Å. The Al moves 0.36 Å relative to those neighbours.", "These energies put the crystal 25 meV per atom above its competing phases of other formulas, which is within the functional's error, so it is taken as level with them, which narrows the chemical potentials' range or fixes them.", "The following capture's numbers are only for information, and aren't settled, since the energy of one of its two charges isn't. At a charge of 0 the defect can capture a hole from the valence-band top, which frees 3.14 eV. The atoms then move, by 4.4 amu^½ Å in mass-weighted distance, and give 0.79 eV to phonons, so the emission peaks at 2.36 eV. Of that relaxation, 0.09 eV is the correction for the cell's size, mostly for the ions' polarisation beyond it. The motion and its forces are only those within the cell. By the forces that set off that motion, the phonons' mean energy is 31 meV, and so the Huang–Rhys factor is 26. That makes the band 0.37 eV wide at half its height in the cold, and 0.50 eV at 300 K. The two states' parabolas cross 1.8 eV up, which is the classical barrier to capture without light. Any error in HSE06's gap passes into these energies.", "At a charge of 0 the electron is loosely trapped. In our tests such ones came out up to 1.1 eV deeper than in HSE06, so that charge's energy and levels aren't settled.", "These numbers aren't settled, and are only for information. The charges that came out stable are +1, 0 and −1. With the Fermi level at the valence-band top, the formation energy came out at 1.67 eV at a charge of 0. A localised carrier's energy is from an orbital of the distorted cell without it, and moves with its band edge from r²SCAN to HSE06. Counted from the valence-band top, the runs put the level (+1/0) at 3.14 eV and the level (0/−1) at 3.51 eV.", "With the Fermi level less than 1.47 eV above the valence-band top its energy is below zero, so it would form until it had pushed the Fermi level back.", "Only the nearest neighbours are listed, so longer bonds may be left out. HSE06 often makes so wide a gap too narrow, by a few tenths of an eV or, in the widest, by over 2 eV, so levels may lie further from one edge or both than is given, and one just inside the true gap may be missed. The edges' error also passes into the formation energies of charged states, and of those with a shallow or localised carrier."]}, "run_times": {"this_property": ["Our DFT code, r²SCAN single point (8 atoms, 54 k-points): 6 s on 4 vCPUs (AMD EPYC).", "Our DFT code, HSE06 single point (8 atoms, 32 k-points): 10 s on 16 vCPUs (AMD EPYC).", "Our DFT code, r²SCAN single point with band energies (8 atoms, 128 k-points, bands at 4 k-points): 9 s on 4 vCPUs (AMD EPYC).", "Our DFT code, r²SCAN DFPT Γ-point phonons, permittivity and Born charges with their ground state (8 atoms, 54 k-points, further k-points of its own for the field's response): 44 s on 4 vCPUs (AMD EPYC).", "pydefect, finite-size charge corrections, 13 runs: 2 to 4 s each on 4 vCPUs (AMD EPYC), summing to 38 s.", "Its runs, timed or not, include those on the perfect crystal, and any on an element, but not those behind its hull of competing phases."]}}